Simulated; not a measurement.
{"series": "recombinative desorption, as the reaction changes (crystal: Si; face: (001)-2×1; cover of the other sites: H; site: the two atoms of one dimer; top layers: with its top three layers of Ge)", "what_changes": "the reaction", "about": "These values are gathered from the members' own records, and the series may have further members that aren't given here. A pair of members is compared in the methods that have both. The methods disagree on it if two put it in opposite orders, each by more than any stated margin, and it's otherwise too close to tell if one is within that margin. Signs are counted likewise. A percentage is null where the mean size is within the margin. Agreement between methods doesn't show that they're right.", "quantities": [{"quantity": "the barrier from the lowest earlier minimum on the surface to the saddle, in eV", "methods_and_checks": ["Plane-wave PAW DFT on slabs in the DFT code, with no zero-point terms. A learned potential proposed the structures, r²SCAN+rVV10 converged them, and any other method is a single point on those. This sort of step missed our check against measurements. Against 6 measured barriers to the desorption of H₂ from Si, Ge and diamond, and of HCl and HBr from Ge, with zero-point terms added and the lowest of our mechanisms for each, r²SCAN+rVV10 was off by 0.33 eV on average (15% of their mean size), and too high in 4. On the same structures the error was 0.34 eV (15%) in HSE06-D3(BJ), 0.43 eV (19%) in rev-vdW-DF2, 0.49 eV (21%) in RPBE. Of 8 differences over 0.3 eV between those cases, r²SCAN+rVV10 had the right sign in 8, and was off by 0.63 eV (39%) on average. Most of the references rest on desorption peaks with an assumed prefactor, and are uncertain by about 15%. The largest misses, on diamond, are each for one mechanism. RPBE has no dispersion term, so can put a state that dispersion binds, as it does a large adsorbed molecule, far too high. The methods' agreement is therefore also counted without it. A value “on a cluster” is a hybrid's on the slab, corrected to the named method on a cluster that is cut from it, and so isn't independent of that hybrid's."], "members": [{"member": "Cl* + H* → HCl(g), at the two atoms of one dimer (Ge–Cl and Ge–H)", "r²SCAN+rVV10": 1.81, "HSE06-D3(BJ)": 1.81, "rev-vdW-DF2": 1.51, "RPBE": 1.53, "ωB97M-V on a cluster": 2.0}, {"member": "H* + H* → H₂(g), at the two atoms of one dimer (Ge–H and Ge–H)", "note": "Its own record lists a doubt.", "r²SCAN+rVV10": 2.24, "HSE06-D3(BJ)": 2.27, "rev-vdW-DF2": 1.97, "RPBE": 2.01, "ωB97M-V on a cluster": 2.52}], "agreement": {"margin": 0.03, "all methods but RPBE and ωB97M-V on a cluster": {"on_each_member's_sign": {"agree": 2, "disagree": 0}, "on_each_pair's_order": {"agree": 1, "disagree": 0}}, "all methods": {"on_each_member's_sign": {"agree": 2, "disagree": 0}, "on_each_pair's_order": {"agree": 1, "disagree": 0}}, "HSE06-D3(BJ) against r²SCAN+rVV10": {"on_each_member's_sign": {"agree": 2, "disagree": 0}, "on_each_pair's_order": {"agree": 1, "disagree": 0}, "mean_difference": 0.015, "mean_absolute_difference_as_percent_of_the_mean_size": 0.7, "mean_absolute_difference_in_changes_between_members_as_percent_of_their_mean_size": 7.0}, "rev-vdW-DF2 against r²SCAN+rVV10": {"on_each_member's_sign": {"agree": 2, "disagree": 0}, "on_each_pair's_order": {"agree": 1, "disagree": 0}, "mean_difference": -0.285, "mean_absolute_difference_as_percent_of_the_mean_size": 14.1, "mean_absolute_difference_in_changes_between_members_as_percent_of_their_mean_size": 7.0}, "RPBE against r²SCAN+rVV10": {"on_each_member's_sign": {"agree": 2, "disagree": 0}, "on_each_pair's_order": {"agree": 1, "disagree": 0}, "mean_difference": -0.255, "mean_absolute_difference_as_percent_of_the_mean_size": 12.6, "mean_absolute_difference_in_changes_between_members_as_percent_of_their_mean_size": 11.6}, "ωB97M-V on a cluster against r²SCAN+rVV10": {"on_each_member's_sign": {"agree": 2, "disagree": 0}, "on_each_pair's_order": {"agree": 1, "disagree": 0}, "mean_difference": 0.235, "mean_absolute_difference_as_percent_of_the_mean_size": 11.6, "mean_absolute_difference_in_changes_between_members_as_percent_of_their_mean_size": 20.9}}}, {"quantity": "the largest rise on the whole way from the reactants to the products, any desorption included, in eV", "methods_and_checks": ["Plane-wave PAW DFT on slabs in the DFT code, with no zero-point terms. A learned potential proposed the structures, r²SCAN+rVV10 converged them, and any other method is a single point on those. This sort of step missed our check against measurements. Against 6 measured barriers to the desorption of H₂ from Si, Ge and diamond, and of HCl and HBr from Ge, with zero-point terms added and the lowest of our mechanisms for each, r²SCAN+rVV10 was off by 0.33 eV on average (15% of their mean size), and too high in 4. On the same structures the error was 0.34 eV (15%) in HSE06-D3(BJ), 0.43 eV (19%) in rev-vdW-DF2, 0.49 eV (21%) in RPBE. Of 8 differences over 0.3 eV between those cases, r²SCAN+rVV10 had the right sign in 8, and was off by 0.63 eV (39%) on average. Most of the references rest on desorption peaks with an assumed prefactor, and are uncertain by about 15%. The largest misses, on diamond, are each for one mechanism. RPBE has no dispersion term, so can put a state that dispersion binds, as it does a large adsorbed molecule, far too high. The methods' agreement is therefore also counted without it. A value “on a cluster” is a hybrid's on the slab, corrected to the named method on a cluster that is cut from it, and so isn't independent of that hybrid's."], "members": [{"member": "Cl* + H* → HCl(g), at the two atoms of one dimer (Ge–Cl and Ge–H)", "r²SCAN+rVV10": 2.1, "HSE06-D3(BJ)": 2.08, "rev-vdW-DF2": 1.7, "RPBE": 1.53, "ωB97M-V on a cluster": 2.14}, {"member": "H* + H* → H₂(g), at the two atoms of one dimer (Ge–H and Ge–H)", "note": "Its own record lists a doubt.", "r²SCAN+rVV10": 2.24, "HSE06-D3(BJ)": 2.27, "rev-vdW-DF2": 1.97, "RPBE": 2.01, "ωB97M-V on a cluster": 2.52}], "agreement": {"margin": 0.03, "all methods but RPBE and ωB97M-V on a cluster": {"on_each_member's_sign": {"agree": 2, "disagree": 0}, "on_each_pair's_order": {"agree": 1, "disagree": 0}}, "all methods": {"on_each_member's_sign": {"agree": 2, "disagree": 0}, "on_each_pair's_order": {"agree": 1, "disagree": 0}}, "HSE06-D3(BJ) against r²SCAN+rVV10": {"on_each_member's_sign": {"agree": 2, "disagree": 0}, "on_each_pair's_order": {"agree": 1, "disagree": 0}, "mean_difference": 0.005, "mean_absolute_difference_as_percent_of_the_mean_size": 1.2, "mean_absolute_difference_in_changes_between_members_as_percent_of_their_mean_size": 35.7}, "rev-vdW-DF2 against r²SCAN+rVV10": {"on_each_member's_sign": {"agree": 2, "disagree": 0}, "on_each_pair's_order": {"agree": 1, "disagree": 0}, "mean_difference": -0.335, "mean_absolute_difference_as_percent_of_the_mean_size": 15.4, "mean_absolute_difference_in_changes_between_members_as_percent_of_their_mean_size": 92.9}, "RPBE against r²SCAN+rVV10": {"on_each_member's_sign": {"agree": 2, "disagree": 0}, "on_each_pair's_order": {"agree": 1, "disagree": 0}, "mean_difference": -0.4, "mean_absolute_difference_as_percent_of_the_mean_size": 18.4, "mean_absolute_difference_in_changes_between_members_as_percent_of_their_mean_size": 242.9}, "ωB97M-V on a cluster against r²SCAN+rVV10": {"on_each_member's_sign": {"agree": 2, "disagree": 0}, "on_each_pair's_order": {"agree": 1, "disagree": 0}, "mean_difference": 0.16, "mean_absolute_difference_as_percent_of_the_mean_size": 7.4, "mean_absolute_difference_in_changes_between_members_as_percent_of_their_mean_size": 171.4}}}, {"quantity": "the reaction energy, in eV", "methods_and_checks": ["Plane-wave PAW DFT on slabs in the DFT code, with no zero-point terms. A learned potential proposed the structures, r²SCAN+rVV10 converged them, and any other method is a single point on those. This sort of step missed our check against measurements. Against 6 measured barriers to the desorption of H₂ from Si, Ge and diamond, and of HCl and HBr from Ge, with zero-point terms added and the lowest of our mechanisms for each, r²SCAN+rVV10 was off by 0.33 eV on average (15% of their mean size), and too high in 4. On the same structures the error was 0.34 eV (15%) in HSE06-D3(BJ), 0.43 eV (19%) in rev-vdW-DF2, 0.49 eV (21%) in RPBE. Of 8 differences over 0.3 eV between those cases, r²SCAN+rVV10 had the right sign in 8, and was off by 0.63 eV (39%) on average. Most of the references rest on desorption peaks with an assumed prefactor, and are uncertain by about 15%. The largest misses, on diamond, are each for one mechanism. RPBE has no dispersion term, so can put a state that dispersion binds, as it does a large adsorbed molecule, far too high. The methods' agreement is therefore also counted without it. A value “on a cluster” is a hybrid's on the slab, corrected to the named method on a cluster that is cut from it, and so isn't independent of that hybrid's."], "members": [{"member": "Cl* + H* → HCl(g), at the two atoms of one dimer (Ge–Cl and Ge–H)", "r²SCAN+rVV10": 2.1, "HSE06-D3(BJ)": 2.08, "rev-vdW-DF2": 1.7, "RPBE": 1.38, "ωB97M-V on a cluster": 2.14}, {"member": "H* + H* → H₂(g), at the two atoms of one dimer (Ge–H and Ge–H)", "note": "Its own record lists a doubt.", "r²SCAN+rVV10": 1.4, "HSE06-D3(BJ)": 1.41, "rev-vdW-DF2": 0.96, "RPBE": 0.82, "ωB97M-V on a cluster": 1.49}], "agreement": {"margin": 0.03, "all methods but RPBE and ωB97M-V on a cluster": {"on_each_member's_sign": {"agree": 2, "disagree": 0}, "on_each_pair's_order": {"agree": 1, "disagree": 0}}, "all methods": {"on_each_member's_sign": {"agree": 2, "disagree": 0}, "on_each_pair's_order": {"agree": 1, "disagree": 0}}, "HSE06-D3(BJ) against r²SCAN+rVV10": {"on_each_member's_sign": {"agree": 2, "disagree": 0}, "on_each_pair's_order": {"agree": 1, "disagree": 0}, "mean_difference": -0.005, "mean_absolute_difference_as_percent_of_the_mean_size": 0.9, "mean_absolute_difference_in_changes_between_members_as_percent_of_their_mean_size": 4.3}, "rev-vdW-DF2 against r²SCAN+rVV10": {"on_each_member's_sign": {"agree": 2, "disagree": 0}, "on_each_pair's_order": {"agree": 1, "disagree": 0}, "mean_difference": -0.42, "mean_absolute_difference_as_percent_of_the_mean_size": 24.0, "mean_absolute_difference_in_changes_between_members_as_percent_of_their_mean_size": 5.7}, "RPBE against r²SCAN+rVV10": {"on_each_member's_sign": {"agree": 2, "disagree": 0}, "on_each_pair's_order": {"agree": 1, "disagree": 0}, "mean_difference": -0.65, "mean_absolute_difference_as_percent_of_the_mean_size": 37.1, "mean_absolute_difference_in_changes_between_members_as_percent_of_their_mean_size": 20.0}, "ωB97M-V on a cluster against r²SCAN+rVV10": {"on_each_member's_sign": {"agree": 2, "disagree": 0}, "on_each_pair's_order": {"agree": 1, "disagree": 0}, "mean_difference": 0.065, "mean_absolute_difference_as_percent_of_the_mean_size": 3.7, "mean_absolute_difference_in_changes_between_members_as_percent_of_their_mean_size": 7.1}}}]}